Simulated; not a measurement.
{"step": "CH4* → CH3* + H*", "face": "Mo₅Si₃(110)", "about": "Part of a network of reactions for the thermal atomic layer deposition of Mo5Si3 on itself. The slab was cut from the crystal at rev-vdW-DF2's lattice (a = 9.661, c = 4.905 Å), and is 6.8 Å thick, with its lowest 39% of atoms held and Si outermost. In rev-vdW-DF2 it had the lowest surface energy of 18 endings of 3 low-index faces that aren't polar, each in its smallest cell, at chemical potentials midway between those of the film's equilibria with its two neighbouring solids. In rev-vdW-DF2's tests of this slab with Cl, CO and an adatom, a finer k-mesh than the energies' moved an energy of adsorption by up to 0.01 eV (0.7%), a wider cell (where the site was the same) by 0.010 eV (0.5%), and more held layers by 0.11 eV (5.8%), where the percentages are of those energies' mean size.", "method": "Plane-wave PAW DFT in our DFT code. rev-vdW-DF2 made the structures and vibrations, from starts that learned potentials proposed, and r²SCAN+rVV10, optB88-vdW and RPBE are single points on those structures. optB88-vdW is close kin to rev-vdW-DF2, so their agreement shows little, and RPBE has no dispersion, so it binds large fragments too weakly. A star marks what is adsorbed. Each fragment is alone in its cell on a clean face, where a film that grows is crowded and rough. Energies are electronic, with no zero-point energy unless they say so. The slab is Mo30Si24, with its lowest 21 atoms held, in a cell of 1.01 nm² by 22.5 Å, with a dipole correction. Its k-mesh is 2×2 shifted for structures and 3×3 for energies, which are extrapolated from a Gaussian smearing of 0.2 eV. Each energy had a search for lower electronic states. rev-vdW-DF2's also tested for a magnet, and the other methods have spin only where it found one. Wavenumbers are with the slab held still, so by the reduced mass the stretch of a bond to one of its atoms is too low, by up to about half where that atom is much the lighter. Reactants and products are each at their lowest found, and apart, from runs that aren't among those timed here. Free molecules and solids were relaxed in rev-vdW-DF2 too, in cells and meshes of their own, and each method has one cutoff for them and the slab. Atoms count as bonded within 1.22 times the sum of their covalent radii plus 0.1 Å, and hollows of different stacking aren't told apart.", "search": "The learned potential PET-MAD began 18 scans and 40 guesses with the bonds half made, and refined the lowest, which it also tried at 24 other places. Another learned potential climbed from 32 copies of the lowest tops. DFT tried 2 of the lowest paths, and a lower one may exist. Moves between sites and conformers are taken to be faster than the step. One calculator jumped between all these structures, which is the likely cause of any warning on its trajectory's energy.", "known_errors": ["Against 15 barriers of small molecules on Ru, Rh, Ir and NiAl, derived from measurements (three are those of functionals that match molecular beams, one of them RPBE), the mean absolute error was 0.41 eV (46% of the mean size) in rev-vdW-DF2, 0.50 (55%) in r²SCAN+rVV10, 0.35 (39%) in optB88-vdW and 0.16 (18%) in RPBE. On average rev-vdW-DF2 put the 7 from the gas 0.56 eV (77%) too low, the 5 splittings on the surface 0.29 eV (31%) too low and the 3 recombinations 0.28 eV (22%) too high. In rev-vdW-DF2, 29 differences between them of over 0.2 eV (0.87 on average) were 58% off, and 86% had the right sign. So rev-vdW-DF2 missed our pass mark (0.2 eV and 25%, with differences under 50% off and 85% right in sign). RPBE met it. Trends between faces are barely tested. No measured case had a halogen, a precursor or a large ligand, or was on Mo or a silicide.", "A random 162 steps were searched again on PET-MAD alone, about three times as hard and from another seed. In rev-vdW-DF2 its top was over 0.1 eV lower (about 14% of a typical barrier) in 24, and that much higher in 11. Only 10 of the lower ones were converged saddles that lead to the products, and those were at most 0.5 eV lower.", "As a test of the program alone, VASP made r²SCAN+rVV10 single points on the same structures for 1099 steps of smaller fragments without spin. Its barriers differed from our DFT code's by a mean 0.004 eV (0.6% of their mean size), and by at most 0.03."], "outcome": "The top is a saddle that was converged on DFT's forces, with a negative curvature along its mode. DFT relaxations from its two sides gave the structures before and after it. Those could stop at 0.05 eV/Å, so either may be a shelf and no true minimum.", "top_above_the_reactants_eV": {"rev-vdW-DF2": 1.07, "r²SCAN+rVV10": 1.06, "optB88-vdW": 1.19, "RPBE": 1.44, "range": "0.38 eV, 32% of their mean size (0.13 eV without RPBE)"}, "top_above_the_free_molecule_eV": {"rev-vdW-DF2": 0.92, "r²SCAN+rVV10": 0.9, "optB88-vdW": 1.0, "RPBE": 1.5, "range": "0.60 eV, 56% of their mean size (0.10 eV without RPBE)", "signs": "agree"}, "reaction_energy_eV": {"rev-vdW-DF2": -0.29, "r²SCAN+rVV10": -0.37, "optB88-vdW": -0.22, "RPBE": 0.1, "range": "0.47 eV, 192% of their mean size (0.15 eV without RPBE)", "signs": "differ, but only by RPBE's"}, "rates": {"about": "By transition-state theory, at kT/h over the highest in free energy of the top and the two sides, with no tunnelling, diffusion or count of equivalent paths. Where two fragments meet, a constant is per site, and is to be multiplied by both coverages. The adsorbate's atoms vibrate harmonically on a rigid slab, with imaginary modes and those under 50 cm⁻¹ raised to that, which understates the entropy of what is loosely bound.", "°C": [200, 300, 400], "forward": {"rev-vdW-DF2_zero_point_change_to_the_top_eV": -0.12, "rev-vdW-DF2_prefactor_over_the_top_at_300_°C_per_s": "4.6e+09", "log10_rate_constant_per_s": {"rev-vdW-DF2": [-0.3, 1.3, 2.5], "r²SCAN+rVV10": [-0.3, 1.4, 2.6], "optB88-vdW": [-1.7, 0.2, 1.6], "RPBE": [-4.3, -2.0, -0.3], "range": [4.0, 3.4, 2.9], "range_without_RPBE": [1.4, 1.2, 1.0]}}, "backward": {"rev-vdW-DF2_zero_point_change_to_the_top_eV": -0.03, "rev-vdW-DF2_prefactor_over_the_top_at_300_°C_per_s": "1.3e+13", "log10_rate_constant_per_s": {"rev-vdW-DF2": [-1.0, 1.5, 3.2], "r²SCAN+rVV10": [-1.8, 0.9, 2.7], "optB88-vdW": [-1.6, 1.0, 2.8], "RPBE": [-0.9, 1.6, 3.3], "range": [0.9, 0.7, 0.6], "range_without_RPBE": [0.8, 0.6, 0.5]}}, "from_the_gas": {"about": "Of an ideal gas that is trapped at every collision, and then either leaves or takes this step, on 15 sites a nm².", "collisions_per_site_and_s_at_10_Pa": [20000.0, 18000.0, 17000.0], "log10_chance_per_collision": {"rev-vdW-DF2": [-11.5, -9.9, -8.7], "r²SCAN+rVV10": [-11.3, -9.7, -8.6], "optB88-vdW": [-12.4, -10.6, -9.4], "RPBE": [-17.7, -15.0, -13.1], "range": [6.4, 5.3, 4.5], "range_without_RPBE": [1.1, 0.9, 0.8]}}}, "in_rev-vdW-DF2": {"apart": {"CH4*": "no bond to the slab", "CH3*": "C to 2 Mo; H to 1 Mo", "H*": "H to 2 Mo"}, "along_the_path": {"before": {"eV_against_the_top_on_the_structures_mesh": -0.96, "parting_C1–H2_Å": 1.1, "bonded": "no bond to the slab"}, "top": {"eV_against_the_top_on_the_structures_mesh": 0.0, "parting_C1–H2_Å": 1.47, "bonded": "C to 2 Mo; H to 1 Mo (×2)"}, "after": {"eV_against_the_top_on_the_structures_mesh": -0.55, "parting_C1–H2_Å": 2.36, "bonded": "C to 2 Mo; H to 1 Mo and 1 Si; H to 1 Mo"}}, "at_the_top": {"bonds_to_the_slab_Å": {"C1–Mo(s)": [2.34, 2.53], "H2–Mo(s)": [1.77], "H3–Mo(s)": [1.94]}, "own_bonds_Å": {"C1–H3": 1.17, "C1–H4": 1.1, "C1–H5": 1.1}, "bader_charge_e": -0.29, "bader_charges_e": {"C1": -0.3, "H2": -0.05, "H3": -0.04, "H4": 0.05, "H5": 0.05}, "work_function_eV": {"clean": 4.92, "with_it": 4.49}, "d_band_centre_of_the_bonded_atoms_when_clean_eV": -0.32, "largest_move_of_a_slab_atom_Å": 0.16, "wavenumbers_cm-1": "933i 152 195 294 427 504 829 970 1260 1339 1506 1760 2216 2926 3007", "structure_Å": "C1 0.00 0.00 1.17; H2 -0.40 -1.35 0.77; H3 0.61 0.99 1.02; H4 0.68 -0.54 1.85; H5 -0.86 0.37 1.74; Mo(s) 0.96 1.15 -0.88; Mo(s) -0.84 -0.82 -0.86"}}, "notes": ["No barrier was sought between the gas and its adsorbed state."], "run_times": ["a search for a fragment's poses with the learned potential PET-MAD (59 atoms): 94 s on 16 vCPUs (AMD EPYC).", "a search for a step's saddles with the learned potential PET-MAD (59 atoms): 818 s on 16 vCPUs (Intel Xeon).", "rev-vdW-DF2 search for a saddle and its ends in our DFT code, with the learned potential PET-MAD choosing the steps (59 atoms): 650 s on 16 vCPUs (AMD EPYC).", "rev-vdW-DF2 relaxation of a slab in our DFT code (54 atoms): 20 s on 16 vCPUs (AMD EPYC).", "rev-vdW-DF2 single point on a slab in our DFT code, with a search for lower electronic states, 3 runs (54 to 59 atoms): 14 to 205 s each on 16 vCPUs (AMD EPYC, Intel Xeon).", "r²SCAN+rVV10 single point on a slab in our DFT code, with a search for lower electronic states, 2 runs (54 to 59 atoms): 82 to 105 s each on 16 vCPUs (AMD EPYC, Intel Xeon).", "optB88-vdW single point on a slab in our DFT code, with a search for lower electronic states, 2 runs (54 to 59 atoms): 19 to 77 s each on 16 vCPUs (AMD EPYC, Intel Xeon).", "RPBE single point on a slab in our DFT code, with a search for lower electronic states, 2 runs (54 to 59 atoms): 16 to 35 s each on 16 vCPUs (AMD EPYC).", "searches for saddles and their ends with a learned potential, and not DFT (59 atoms): 16 s on one shared H100.", "rev-vdW-DF2 force constants of an adsorbate by finite differences in our DFT code (59 atoms): 530 s on 16 vCPUs (Intel Xeon)."]}